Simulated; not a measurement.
{"formula": "PbAlBrCl4", "space_group": "C2/m", "property": "electric field gradients and quadrupole couplings", "method": {"name": "r²SCAN+rVV10", "program": "dft", "known_error": "In our tests on 74 crystals, 83 quadrupole couplings of various elements lay typically 10% from the measured ones, and within 25% four times in five, though small ones can be far off."}, "notes": ["The gradients are for atoms at rest. Vzz is the tensor's principal value of largest size. A coupling is the size of eQVzz/h, for the isotope's tabulated quadrupole moment Q (Stone, IAEA, INDC(NDS)-0833, 2021). A site's number counts its element's sites in the structure's order.", "Spin–orbit coupling is left out, which can move the gradients at and beside Pb. In our tests it moved some heavy elements' by next to nothing, and Bi's in Bi₂Se₃ by over half.", "We haven't compared a gradient at Pb with measurement, so the known error doesn't cover it.", "The remaining notes are on the crystal's structure and ground state.", "Without spin–orbit coupling, the gap in r²SCAN+rVV10 of a halide of Tl or Pb is typically about 10% too narrow.", "With spin–orbit coupling a gap in r²SCAN+rVV10 is usually too narrow, so it needn't be nearer the real one than the gap without."], "values": {"sites": {"Pb": {"Vzz_1e21_V_per_m2": 25.0, "asymmetry": 0.7}, "Al": {"Vzz_1e21_V_per_m2": -0.76, "asymmetry": 0.38, "isotope": "27Al", "quadrupole_coupling_size_MHz": 2.71, "highest_NQR_line_MHz": 0.791}, "Br": {"Vzz_1e21_V_per_m2": -18.5, "asymmetry": 0.4, "isotope": "79Br", "quadrupole_coupling_size_MHz": 138, "highest_NQR_line_MHz": 70.7}, "Cl1": {"Vzz_1e21_V_per_m2": 11.9, "asymmetry": 0.12, "Vzz_axis": "towards a neighbouring Al", "isotope": "35Cl", "quadrupole_coupling_size_MHz": 23.4, "highest_NQR_line_MHz": 11.8}, "Cl2": {"Vzz_1e21_V_per_m2": 10.7, "asymmetry": 0.27, "Vzz_axis": "towards a neighbouring Al", "isotope": "35Cl", "quadrupole_coupling_size_MHz": 21.0, "highest_NQR_line_MHz": 10.6}, "Cl3": {"Vzz_1e21_V_per_m2": 12.9, "asymmetry": 0.27, "Vzz_axis": "towards a neighbouring Al", "isotope": "35Cl", "quadrupole_coupling_size_MHz": 25.5, "highest_NQR_line_MHz": 12.9}}}, "structure": {"cell": {"a": 11.539, "b": 9.179, "c": 9.506, "beta": 112.48}, "sites": [["Pb", "4i", 0.0629, 0, 0.2388], ["Al", "4i", 0.3534, 0, 0.6521], ["Br", "4i", 0.1732, 0, 0.0208], ["Cl", "4i", 0.1601, 0, 0.6255], ["Cl", "4i", 0.3434, 0, 0.4219], ["Cl", "8j", 0.0424, 0.3181, 0.2177]], "relaxed_in": "r²SCAN+rVV10", "starting_structure": "a calculated one from the Alexandria database"}, "ground_state": {"method": "r²SCAN+rVV10", "program": "dft", "energy_above_hull_meV_per_atom": 56, "magnetic_order": "none"}, "notes_on_the_results": {"notes": ["By Löwdin's projections, Cl1's p orbital along the axis of Vzz holds 1.69 electrons, and the two across it 1.90 each on average; Cl2's p orbital along the axis of Vzz holds 1.69 electrons, and the two across it 1.88 each on average; Cl3's p orbital along the axis of Vzz holds 1.67 electrons, and the two across it 1.89 each on average. These counts move charge from anions to cations, so they compare only between sites with like neighbours, and to about 0.03 electron. In our tests such counts followed large changes of a gradient, but not always those of about 10%."]}, "run_times": {"this_property": ["r²SCAN+rVV10 single point with electric field gradients (14 atoms, 100 k-points): 14 s on 16 vCPUs (Intel Xeon).", "r²SCAN+rVV10 single point (14 atoms, 100 k-points): 20 s on 16 vCPUs (Intel Xeon).", "Together these used 9.1 vCPU-minutes."]}}